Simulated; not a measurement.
{"material": "rutile TiO₂ with 1 Lu for Ti and 1 interstitial H in 8 formula units, in the lowest arrangement found, stress-free", "wanted": "its energy against competing phases", "series": ["rutile TiO₂ with 1 M for Ti and 1 interstitial H in 8 formula units, in the lowest arrangement found, stress-free: M changes", "rutile TiO₂ with n times 1 Lu for Ti and 1 interstitial H, in the lowest arrangement found, stress-free: the share changes", "rutile TiO₂ with 1 Lu for Ti in 8 formula units, made neutral, in the lowest arrangement found, stress-free: what makes it neutral changes"], "method": "Plane-wave PAW DFT in VASP 6.6.1 (a patched build, r10), at 0 K and without spin, in a neutral periodic cell, Ti₇LuHO₁₆. It has a cutoff of 600 eV, mostly the GW potentials, a correction for Pulay stress, and 16 k-points, moved a quarter of a step off Γ. The 4f shell of Lu is held in the core. The learned potential PET-MAD relaxed all 5 distinct arrangements of the added and missing atoms. It then searched for distortions from 184 shaken starts, and PBEsol relaxed its lowest minimum. The arrangements had two searches, of which the second and longer favoured symmetric ones, and replaced the first only if PBEsol put it 3 meV per formula unit lower. Each functional relaxed the atoms and the lattice itself, and went on downhill wherever a vibration at Γ was unstable, alone or with a strain, whose stiffness was taken from the learned potential. So only distortions with this cell's period were tried. Each other phase has its own search and relaxations, in a cell and on a k-mesh of its own. HSE06's energies are for the r²SCAN+rVV10 structures, as PBEsol's on a fine k-mesh plus the hybrid's change from it on a coarse one.", "definitions": "A formula unit is that of the undoped host, TiO₂, with its share of any added or missing atoms. Energies have no zero-point or thermal part, and no surfaces. A cell's framework is the bonds of the cations on Ti's sites, up to 1.3 times each one's mean length. The cell counts as its phase while it keeps most of the ideal framework's bonds, gains few others, and keeps roughly its shape, so it may be tilted, distorted, or rebuilt around a dopant. Coordinations are Hoppe's effective ones.", "known_errors": ["Against measurements, where the first method is judged by marks that were set beforehand.", "The enthalpy from undoped rutile to anatase, brookite and α-PbO₂-type TiO₂, in r²SCAN+rVV10, PBEsol, the LDA and HSE06: 3 changes are off by 169%, 287%, 240% and 305% of their mean size (mark 50%); the sign is right in 0, 0, 0 and 0 of 3 (mark 100%). That misses.", "Every method here puts undoped anatase, brookite and α-PbO₂-type TiO₂ below rutile, though all three are measured to lie above it.", "In four cases, finer k-meshes moved these energies by up to 1.5 meV per formula unit (6% of that difference), and HSE06's by up to 4 meV (1% of that one).", "A doped cell is one arrangement, and not an average over them. So the arrangement, and the cell's shape, can decide the sign of a change, and of a trend with the share.", "The learned potential slightly favours polar forms. Of the first 135 cells that were searched again from another seed, two ended lower, by 1 and 4 meV per formula unit. "], "the anatase phase's energy over the rutile one's, in meV per formula unit": {"r²SCAN+rVV10": 18.8, "PBEsol": -34.9, "LDA": -8.7, "HSE06": -64.5, "methods_agree_on_the_sign": "no"}, "changes": {"from": "rutile TiO₂, stress-free", "the anatase phase's energy over the rutile one's, in meV per formula unit": {"r²SCAN+rVV10": 23.1, "PBEsol": 27.9, "LDA": 25.9, "HSE06": 26.8, "methods_agree_on_the_sign": "yes"}}, "each_phase_in_r²SCAN+rVV10": {"rutile": {"space_group": "P1", "a_b_c_A": [4.72, 4.601, 3.013], "volume_per_formula_unit_A3": 32.68, "mean_bond_A_and_coordination": {"Ti": [1.942, 5.5], "Lu": [2.152, 6.0], "H": [0.979, 1.0]}, "framework's_bonds": {"ideal": 48, "lost": 0, "new": 0}, "largest_shift_from_an_ideal_site_A": 0.25, "HSE06_gap_eV": 3.74}, "anatase": {"space_group": "Cm", "a_b_c_A": [3.783, 3.812, 9.89], "volume_per_formula_unit_A3": 35.65, "mean_bond_A_and_coordination": {"Ti": [1.941, 5.7], "Lu": [2.152, 5.8], "H": [0.973, 1.0]}, "framework's_bonds": {"ideal": 48, "lost": 1, "new": 0}, "largest_shift_from_an_ideal_site_A": 0.67, "HSE06_gap_eV": 3.74}}, "run_times": ["a search with the learned potential PET-MAD, 2 runs (25 atoms): 127 to 133 s each on 16 vCPUs (AMD EPYC, Intel Xeon).", "a search with the learned potential PET-MAD, 2 runs (25 atoms): 221 to 251 s each on 32 vCPUs (AMD EPYC).", "PBEsol relaxation in VASP, 5 runs (25 atoms): 210 to 375 s each on 16 vCPUs (AMD EPYC).", "PBEsol forces on displaced atoms in VASP, 16 runs (25 atoms): 712 to 1,445 s each on 16 vCPUs (AMD EPYC, Intel Xeon).", "r²SCAN+rVV10 relaxation in VASP, 2 runs (25 atoms): 1,048 to 1,350 s each on 16 vCPUs (AMD EPYC).", "PBEsol permittivity and Born charges by perturbation theory in VASP, 3 runs (25 atoms): 826 to 1,378 s each on 16 vCPUs (AMD EPYC).", "r²SCAN+rVV10 forces on displaced atoms in VASP, 11 runs (25 atoms): 570 to 1,083 s each on 16 vCPUs (AMD EPYC, Intel Xeon).", "r²SCAN+rVV10 relaxation under constant forces in VASP, 2 runs (25 atoms): 1,037 to 1,366 s each on 16 vCPUs (AMD EPYC).", "r²SCAN+rVV10 levels on a fine mesh in VASP (25 atoms): 553 s on 16 vCPUs (Intel Xeon).", "PBEsol relaxation under constant forces in VASP, 2 runs (25 atoms): 406 to 408 s each on 16 vCPUs (AMD EPYC, Intel Xeon).", "PBEsol levels on a fine mesh in VASP, 3 runs (25 atoms): 204 to 361 s each on 16 vCPUs (AMD EPYC, Intel Xeon).", "LDA relaxation in VASP, 2 runs (25 atoms): 297 to 635 s each on 16 vCPUs (AMD EPYC).", "LDA forces on displaced atoms in VASP, 8 runs (25 atoms): 122 to 1,201 s each on 16 vCPUs (AMD EPYC).", "LDA permittivity and Born charges by perturbation theory in VASP (25 atoms): 1,290 s on 16 vCPUs (AMD EPYC).", "LDA relaxation under constant forces in VASP, 2 runs (25 atoms): 317 to 417 s each on 16 vCPUs (AMD EPYC, Intel Xeon).", "LDA levels on a fine mesh in VASP (25 atoms): 307 s on 16 vCPUs (AMD EPYC).", "HSE06 single point in VASP, 2 runs (25 atoms): 582 to 646 s each on 32 vCPUs (AMD EPYC, Intel Xeon).", "dielectric-dependent hybrid single point in VASP (25 atoms): 763 s on 32 vCPUs (AMD EPYC)."]}